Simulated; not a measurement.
{"formula": "NaPd3H2", "space_group": "Cmmm", "property": "relaxed structure and formation energy", "method": {"name": "r²SCAN", "program": "dft", "known_error": "On compounds other than oxides and halides in our tests, it missed measured formation enthalpies by 0.06 eV per atom and volumes by 1.6% on average. Its competing phases and elements may have used one too. Put on one zero, their energies agreed within 0.13 meV per atom in nine of ten, but about one magnetic run in fifty ended in another state."}, "notes": ["A learned potential took the relaxation's first steps, and DFT finished it. No distortion of lower symmetry was looked for, except any that an order of spins or orbitals brings, so the crystal may be unstable against one.", "The hull is built from a list of measured and predicted phases of these elements, in the same method. Most of those were relaxed by a learned potential and then loosely by DFT, which in a few left the potential's cell as it was.", "In our tests the cohesive energies of 22 transition metals missed by 0.4 eV per atom on average, and a compound carries its elements' errors in proportion.", "The states at the Fermi level are averaged over about 0.1 eV.", "The formation energy leaves out zero-point energy, which matters with so much hydrogen.", "A label such as Pd1 counts that element's sites, in the structure's order.", "The formation energy is relative to bcc Na, fcc Pd (ferromagnetic in r²SCAN, unlike the real metal; the moments lower it by about 10 meV per atom) and H₂ molecules.", "Our list of phases has no other structure of this formula, so none was compared."], "values": {"formation_energy_eV_per_atom": -0.192, "energy_above_hull_meV_per_atom": 17, "cohesive_energy_eV_per_atom": 3.2, "band_gap_eV": 0.0, "states_at_fermi_level_per_eV_per_atom": 0.24, "unenhanced_sommerfeld_coefficient_mJ_per_K2_per_mol_of_atoms": 0.56, "density_g_per_cm3": 8.36, "volume_Å3_per_atom": 11.39, "magnetic_order": "none", "dimensions_of_bonding": 3, "is_polar": false, "nearest_neighbours_Å": {"Pd–H": 1.84, "Na–H": 2.45}, "neighbours": {"Na": "2 H at 2.45 Å (180° apart), 2 Na at 2.82 Å and 10 Pd (2 at 2.82 and 8 at 2.93 Å)", "Pd1": "2 H at 1.84 Å (180° apart), 10 Pd (2 at 2.82 and 8 at 2.93 Å) and 2 Na at 2.82 Å", "Pd2": "4 H at 2.02 Å, 8 Pd (4 at 2.82 and 4 at 2.93 Å) and 4 Na at 2.93 Å", "H": "5 Pd (1 at 1.84 and 4 at 2.02 Å) and 1 Na at 2.45 Å [HPd₅Na octahedron, angles 81 to 99°]"}, "lowest_mixture_of_other_formulas": [{"formula": "NaPd2H2", "space_group": "Imma", "share_of_atoms": 0.833, "formation_energy_eV_per_atom": -0.251, "structure_is_from": "our own calculations"}, {"formula": "Pd", "share_of_atoms": 0.167}], "energy_above_that_mixture_meV_per_atom": 17}, "structure": {"cell": {"a": 5.649, "b": 8.585, "c": 2.819}, "sites": [["Na", "2a", 0, 0, 0], ["Pd", "2b", 0.5, 0, 0], ["Pd", "4f", 0.25, 0.25, 0.5], ["H", "4i", 0, 0.2852, 0]], "relaxed_in": "r²SCAN", "before_relaxation": {"source": "a calculated one from the Materials Project", "space_group": "Cmmm", "cell": {"a": 5.653, "b": 8.621, "c": 2.814}, "sites": [["Na", "2a", 0, 0, 0], ["Pd", "2b", 0.5, 0, 0], ["Pd", "4f", 0.25, 0.25, 0.5], ["H", "4i", 0, 0.2844, 0]]}}, "notes_on_the_results": {"notes": ["The relaxed crystal is itself among the listed phases, one from the Materials Project, and the Materials Project or the COD lists a sample in its space group.", "No lower state came from starting with parallel spins."]}, "run_times": {"relaxation_and_ground_state": ["r²SCAN single point, 5 runs (6 atoms): from 5 s (448 k-points, light settings) to 11 s (448 k-points, spin-polarised, light settings) on 4 vCPUs (AMD EPYC), summing to 40 s.", "r²SCAN relaxation (6 atoms, 540 k-points, 5 steps): 16 s on 4 vCPUs (AMD EPYC).", "r²SCAN relaxation (6 atoms, 1,248 k-points, 4 steps): 8 s on 16 vCPUs (AMD EPYC).", "r²SCAN single point with band energies (6 atoms, 600 k-points, bands at 481 k-points): 7 s on 16 vCPUs (AMD EPYC).", "Together these used 7.7 vCPU-minutes."]}}